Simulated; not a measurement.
{"step": "NiCl* → Ni* + Cl*", "face": "NiAl(100)", "about": "Part of a network of reactions for the thermal atomic layer deposition of NiAl on itself. The slab was cut from the crystal at rev-vdW-DF2's lattice (a = 2.881 Å), and is 8.6 Å thick, with its lowest 57% of atoms held and Al outermost. In rev-vdW-DF2 its surface energy is 26% above that of the lowest face that was tried, (110), at chemical potentials midway between those of the film's equilibria with its two neighbouring solids. In rev-vdW-DF2's tests of this slab with Cl, CO and an adatom, a finer k-mesh than the energies' moved an energy of adsorption by up to 0.02 eV (1.4%), a wider cell (where the site was the same) by 0.007 eV (0.4%), and more held layers by 0.03 eV (1.9%), where the percentages are of those energies' mean size.", "method": "Plane-wave PAW DFT in our DFT code. rev-vdW-DF2 made the structures and vibrations, from starts that learned potentials proposed, and r²SCAN+rVV10, optB88-vdW and RPBE are single points on those structures. optB88-vdW is close kin to rev-vdW-DF2, so their agreement shows little, and RPBE has no dispersion, so it binds large fragments too weakly. A star marks what is adsorbed. Each fragment is alone in its cell on a clean face, where a film that grows is crowded and rough. Energies are electronic, with no zero-point energy unless they say so. The slab is Al48Ni36, with its lowest 48 atoms held, in a cell of 1.00 nm² by 25 Å, with a dipole correction. Its k-mesh is 2×2 shifted for structures and 3×3 shifted for energies, which are extrapolated from a Gaussian smearing of 0.2 eV. Each energy had a search for lower electronic states. rev-vdW-DF2's also tested for a magnet, and the other methods have spin only where it found one. Wavenumbers are with the slab held still, so by the reduced mass the stretch of a bond to one of its atoms is too low, by up to about half where that atom is much the lighter. Reactants and products are each at their lowest found, and apart, from runs that aren't among those timed here. Atoms count as bonded within 1.22 times the sum of their covalent radii plus 0.1 Å, and hollows of different stacking aren't told apart.", "search": "The learned potential PET-MAD began 18 scans and 40 guesses with the bonds half made, and refined the lowest, which it also tried at 24 other places. Another learned potential climbed from 32 copies of the lowest tops. DFT tried 1 of the lowest paths, and a lower one may exist. Moves between sites and conformers are taken to be faster than the step. One calculator jumped between all these structures, which is the likely cause of any warning on its trajectory's energy.", "known_errors": ["Against 15 barriers of small molecules on Ru, Rh, Ir and NiAl, derived from measurements (three are those of functionals that match molecular beams, one of them RPBE), the mean absolute error was 0.41 eV (46% of the mean size) in rev-vdW-DF2, 0.50 (55%) in r²SCAN+rVV10, 0.35 (39%) in optB88-vdW and 0.16 (18%) in RPBE. On average rev-vdW-DF2 put the 7 from the gas 0.56 eV (77%) too low, the 5 splittings on the surface 0.29 eV (31%) too low and the 3 recombinations 0.28 eV (22%) too high. In rev-vdW-DF2, 29 differences between them of over 0.2 eV (0.87 on average) were 58% off, and 86% had the right sign. So rev-vdW-DF2 missed our pass mark (0.2 eV and 25%, with differences under 50% off and 85% right in sign). RPBE met it. Trends between faces are barely tested. No measured case had a halogen, a precursor or a large ligand, or was on Mo or a silicide.", "In all 26 whole reactions that were checked against tabulated enthalpies (of metal halides, carbonyls and RuO₄), all four methods put the way from the gaseous precursor to the film too far uphill, by a mean 1.6 to 1.9 eV a molecule (47% to 57% of the mean size). Their spread doesn't show this error, and how it's shared among the steps is unknown.", "A random 162 steps were searched again on PET-MAD alone, about three times as hard and from another seed. In rev-vdW-DF2 its top was over 0.1 eV lower (about 14% of a typical barrier) in 24, and that much higher in 11. Only 10 of the lower ones were converged saddles that lead to the products, and those were at most 0.5 eV lower.", "As a test of the program alone, VASP made r²SCAN+rVV10 single points on the same structures for 1099 steps of smaller fragments without spin. Its barriers differed from our DFT code's by a mean 0.004 eV (0.6% of their mean size), and by at most 0.03."], "outcome": "The top is a saddle that was converged on DFT's forces, with a negative curvature along its mode. DFT relaxations from its two sides gave the structures before and after it. Those could stop at 0.05 eV/Å, so either may be a shelf and no true minimum.", "top_above_the_reactants_eV": {"rev-vdW-DF2": 0.32, "r²SCAN+rVV10": 0.41, "optB88-vdW": 0.31, "RPBE": 0.34, "range": "0.10 eV, 29% of their mean size (0.10 eV without RPBE)"}, "reaction_energy_eV": {"rev-vdW-DF2": -0.03, "r²SCAN+rVV10": 0.07, "optB88-vdW": -0.06, "RPBE": -0.04, "range": "0.13 eV, of values near zero (0.13 eV without RPBE)", "signs": "differ"}, "rates": {"about": "By transition-state theory, at kT/h over the highest in free energy of the top and the two sides, with no tunnelling, diffusion or count of equivalent paths. Where two fragments meet, a constant is per site, and is to be multiplied by both coverages. The adsorbate's atoms vibrate harmonically on a rigid slab, with imaginary modes and those under 50 cm⁻¹ raised to that, which understates the entropy of what is loosely bound.", "°C": [200, 300, 400], "forward": {"rev-vdW-DF2_zero_point_change_to_the_top_eV": -0.01, "rev-vdW-DF2_prefactor_over_the_top_at_300_°C_per_s": "3.3e+12", "log10_rate_constant_per_s": {"rev-vdW-DF2": [9.2, 9.8, 10.2], "r²SCAN+rVV10": [8.2, 9.0, 9.5], "optB88-vdW": [9.3, 9.9, 10.3], "RPBE": [9.0, 9.6, 10.1], "range": [1.1, 0.9, 0.8], "range_without_RPBE": [1.1, 0.9, 0.8]}}, "backward": {"rev-vdW-DF2_zero_point_change_to_the_top_eV": -0.01, "rev-vdW-DF2_prefactor_over_the_top_at_300_°C_per_s": "3.2e+12", "log10_rate_constant_per_s": {"rev-vdW-DF2": [8.8, 9.5, 9.9], "r²SCAN+rVV10": [8.9, 9.6, 10.0], "optB88-vdW": [8.7, 9.3, 9.8], "RPBE": [8.5, 9.2, 9.7], "range": [0.4, 0.4, 0.3], "range_without_RPBE": [0.2, 0.3, 0.2]}}}, "in_rev-vdW-DF2": {"apart": {"NiCl*": "Ni to 4 Al and 1 Ni; Cl to 1 Al", "Ni*": "Ni to 4 Al", "Cl*": "Cl to 2 Al"}, "along_the_path": {"before": {"eV_against_the_top_on_the_structures_mesh": -0.35, "parting_Ni1–Cl2_Å": 2.25, "bonded": "Ni to 4 Al and 1 Ni; Cl to 1 Al"}, "top": {"eV_against_the_top_on_the_structures_mesh": 0.0, "parting_Ni1–Cl2_Å": 2.93, "bonded": "Ni to 4 Al; Cl to 2 Al"}, "after": {"eV_against_the_top_on_the_structures_mesh": -0.29, "parting_Ni1–Cl2_Å": 4.71, "bonded": "Ni to 4 Al; Cl to 1 Al"}}, "at_the_top": {"bonds_to_the_slab_Å": {"Ni1–Al(s)": [2.34, 2.37, 2.39, 2.41], "Cl2–Al(s)": [2.32, 2.78]}, "bader_charge_e": -2.32, "bader_charges_e": {"Ni1": -1.51, "Cl2": -0.81}, "work_function_eV": {"clean": 4.22, "with_it": 4.48}, "largest_move_of_a_slab_atom_Å": 0.14, "wavenumbers_cm-1": "95i 82 150 158 174 231", "structure_Å": "Ni1 0.00 0.00 1.30; Cl2 -2.82 0.11 2.09; Al(s) 1.96 0.35 0.07; Al(s) -1.98 -0.45 0.01; Al(s) 0.41 -2.03 0.10; Al(s) -0.37 1.97 0.03; Al(s) -4.33 1.12 0.00"}}, "run_times": ["a search for a fragment's poses with the learned potential PET-MAD (86 atoms): 112 s on 16 vCPUs (AMD EPYC).", "a search for a step's saddles with the learned potential PET-MAD (86 atoms): 453 s on 16 vCPUs (Intel Xeon).", "rev-vdW-DF2 search for a saddle and its ends in our DFT code, with the learned potential PET-MAD choosing the steps (86 atoms): 429 s on 16 vCPUs (Intel Xeon).", "rev-vdW-DF2 relaxation of a slab in our DFT code (84 atoms): 53 s on 16 vCPUs (Intel Xeon).", "rev-vdW-DF2 single point on a slab in our DFT code, with a search for lower electronic states, 3 runs (84 to 86 atoms): 25 to 516 s each on 16 vCPUs (AMD EPYC, Intel Xeon).", "r²SCAN+rVV10 single point on a slab in our DFT code, with a search for lower electronic states, 2 runs (84 to 86 atoms): 132 to 214 s each on 16 vCPUs (Intel Xeon).", "optB88-vdW single point on a slab in our DFT code, with a search for lower electronic states, 2 runs (84 to 86 atoms): 37 to 43 s each on 16 vCPUs (AMD EPYC).", "RPBE single point on a slab in our DFT code, with a search for lower electronic states, 2 runs (84 to 86 atoms): 58 to 104 s each on 16 vCPUs (Intel Xeon).", "searches for saddles and their ends with a learned potential, and not DFT (86 atoms): 19 s on one shared H100.", "rev-vdW-DF2 force constants of an adsorbate by finite differences in our DFT code (86 atoms): 249 s on 16 vCPUs (Intel Xeon)."]}